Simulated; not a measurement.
{"subject": "A step of wet etching: the Ge–H bond of Ge(GeH₃)₃–H, attacked in water by F⁻, with 3 further water molecules", "context": "The cluster is a free molecule that stands for one site of germanium, with no lattice to hold it. The etchant is met in ammonium fluoride and buffered HF. Clusters and etchants are crossed systematically, so this needn't be a workable etch, and one step's rate isn't a film's etch rate.", "cluster_smiles": "[GeH3][Ge:1]([GeH3])([GeH3])[H:2]", "etchant_smiles": "[F-:3]", "numbered_atoms": "1 is the centre, 2 leaves it, and 3 or an atom like it attacks. Protons on N, O, S and halogens are free to move, so the names are of the starting forms.", "total_charge": -1, "method": {"search": "A learned potential (OrbMol-v2), with a correction for the solvent that we fitted to DFT, searched at random for the complexes, intermediates and saddles, with protons passing directly or by way of the other molecules. It kept only paths on which the named etchant breaks the named bond, though a water may bind the centre too, and which leave the cluster's other bonds whole. So an attack by another of the molecules, on another bond or on a capping group may be faster. Most of that search ran on a quicker network that we taught to copy the potential, which then refined the lowest. All structures are closed shells, so no path by way of radicals, or of the solid's own electrons and holes, was searched.", "structures_and_vibrations": "B3LYP-D4 in PySCF, in a C-PCM continuum of water with SMD's radii (but at least 2 Å for metals), then converged the lowest candidates, followed each saddle downhill to both its ends by relaxations in short steps, and gave the vibrations, by differences of its forces. Its basis is def2-SVP on H to F, and def2-TZVP on heavier atoms without the main groups' f functions, with diffuse functions on N, chalcogens and halogens. Every structure, vibration and energy here is from DFT or beyond. ", "energies": "Final energies are single points by PySCF, in the def2-TZVPD basis with density fitting, in SMD's continuum of water at 25 °C, with SMD18's radii for Br and I and at least 2 Å for each metal. Elements past Kr have def2's scalar-relativistic core potentials, and there is no other relativity, no spin–orbit coupling and no counterpoise correction. The second continuum is C-PCM, with 1.2 times the van der Waals radii (1.32 Å for H, and at least 2.4 Å for metals) and no surface tensions. The values in a vacuum are on the same structures. There most ions with two or more negative charges don't bind their last electrons, which only the basis holds in. CCSD(T) is a composite estimate of its basis limit in a vacuum, with ωB97M-V's solvation energy added: Hartree–Fock in quadruple zeta, MP2's correlation extrapolated from triple and quadruple zeta (both by PySCF), and Psi4's DLPNO-CCSD(T) less its local MP2 in triple zeta, with its normal cut-offs, but for a tight one on pairs and looser ones on triples. The bases are jun-cc-pV(n+d)Z for H, B to F and Al to Cl, cc-pwCVnZ for the d block, and aug-cc-pwCVnZ less its highest diffuse shell for the heavier p block, with core potentials from Cu on. The d block's outer cores and the heavier p block's d shells are correlated, and other cores are frozen. On 14 small reactions of ours, the local approximation was 0.014 eV (0.6% of their mean size) from canonical CCSD(T) on average, and at most 0.04 eV (3%), and bound every complex a little too weakly.", "charges_and_bond_orders": "Charges, Wiberg's bond orders (both in intrinsic atomic orbitals) and frontier levels are ωB97M-V's in SMD. Atoms are numbered by their lines in that point's own structure, and angles are in degrees.", "free_energies": "A free energy adds to each method's energy the zero-point and thermal terms of a rigid rotor and harmonic oscillator, with Grimme's free-rotor entropy for soft modes, at 1 mol/L. Each state is the lowest arrangement that was found for it, with no symmetry number or entropy of conformers, so values are for one bond. Changes of conformer and of hydrogen bonds, the moves of protons away from an intermediate's centre or within the reactants' and products' complexes, and a metal's uptake of water are all taken to be fast.", "barriers_and_rates": "The barrier is the largest rise in free energy along the path, from the separate reactants, their complex, or any intermediate that is reached before that rise's top. B3LYP-D4, with estimated thermal terms, judges which minima off the path are so reached. But where such a minimum seemed deep enough to raise the barrier, and its way in lay within about 30 kJ/mol of that top, ωB97M-V at 25 °C settles it for all methods. Every method's barrier is along the path that is lowest by ωB97M-V, which needn't be its own lowest. Rates are Eyring's, with no tunnelling or recrossing. The continuum is that of pure water at 25 °C at every temperature, which is a rough stand-in for a hot or concentrated bath, and its own entropy is counted in the energy. Bringing molecules together costs a gas's entropy here, so a barrier from the separate reactants probably grows too fast with temperature, by roughly 15 kJ/mol in 100 K, and these rates give no reliable activation energy."}, "known_errors": "These calculations missed their check against measurements, in every method. On 31 measured rates of molecules in water, ωB97M-V's barriers are 13 kJ/mol (17%) off on average, which is over a hundredfold in rate. It orders 49 of 53 clearly different pairs of molecules' rates rightly, but its differences are about as far off as the measured ones are large. Against 19 etch rates of Si, Ge and their compounds, each taken as one site's barrier, it's 27 kJ/mol (30%) off, and orders only 16 of 21 clear pairs rightly, so it doesn't predict selectivities. Its 22 activation energies are 30 kJ/mol (51%) too low on average. No molecule tested an oxidation, fluoride's attack on Si, or any bond of Si or Ge but Si–O, and nothing tested HfO₂, ZrO₂, a low-k film or any III–V compound but AlN. For bonds of Ge, ωB97M-V rightly makes SiGe slower than Si in TMAH, but with a barrier 40 kJ/mol (46%) too high. That of Ge in H₂O₂ is 57 (83%) too high, which wrongly makes it slower than Si there, though it really etches far faster. In our own tests, three new searches in place of the one, with an earlier and less thorough way of following them up, moved 102 barriers by 4 kJ/mol (6%) on average, 13 of them by over 10, and by at most 26. Converging and vibrating the structures again in a triple-zeta basis on every atom moved 21 smaller cases' barriers by 1.2 kJ/mol (1.4%) on average, and by at most 4. The forces leave out the grid's response. Adding it, on a finer grid, moved 34 structures' free energies by 0.3 kJ/mol on average (0.4% of a typical barrier), and by at most 3.", "separate_reactants": {"about": "The zero of every level is the cluster alone at 1 mol/L, and the etchant together with its waters at 1 mol/L, each in the continuum.", "cluster": {"centre": "Ge2", "centre's_charge": 0.02, "centre's_neighbours": [{"atoms": "Ge2–H8", "group": "H, which leaves", "length_ang": 1.548, "bond_order": 0.96, "charge": -0.07}, {"atoms": "Ge2–Ge1", "group": "GeH₃", "length_ang": 2.437, "bond_order": 0.99, "charge": 0.28, "angle_from_the_leaving_atom": 109}, {"atoms": "Ge2–Ge3", "group": "GeH₃", "length_ang": 2.438, "bond_order": 0.99, "charge": 0.28, "angle_from_the_leaving_atom": 109}, {"atoms": "Ge2–Ge4", "group": "GeH₃", "length_ang": 2.438, "bond_order": 0.99, "charge": 0.28, "angle_from_the_leaving_atom": 109}], "highest_filled_eV": -9.278, "lowest_empty_eV": 1.232}, "etchant_with_its_waters": {"molecules": "F⁻ + 3 H₂O", "highest_filled_eV": -11.043, "imaginary_modes_counted_as_real_per_cm": ["44i"]}}, "mechanism": "direct: no adduct of the new group was found to lie on the path", "lowest_path_found": [{"point": "the reactants' complex", "molecules": "Ge₄H₁₀ + F⁻ + 3 H₂O", "free_energy_at_25_C_kJ_per_mol": {"ωB97M-V": 33.4, "PBE0-D3(BJ)": 32.3, "r²SCAN-D4": 32.8, "LC-ωPBE-D3(BJ)": 33.5, "ωB97M-V in C-PCM": 46.2}, "energy_without_thermal_terms_by_ωB97M-V_kJ_per_mol": -25.2, "centre": "Ge2", "centre's_charge": 0.02, "centre's_neighbours": [{"atoms": "Ge2–H5", "group": "H, which leaves", "length_ang": 1.548, "bond_order": 0.96, "charge": -0.07}, {"atoms": "Ge2–Ge1", "group": "GeH₃", "length_ang": 2.437, "bond_order": 0.99, "charge": 0.28, "angle_from_the_leaving_atom": 109}, {"atoms": "Ge2–Ge3", "group": "GeH₃", "length_ang": 2.438, "bond_order": 0.99, "charge": 0.28, "angle_from_the_leaving_atom": 108}, {"atoms": "Ge2–Ge4", "group": "GeH₃", "length_ang": 2.437, "bond_order": 0.99, "charge": 0.28, "angle_from_the_leaving_atom": 109}]}, {"point": "saddle 1", "what": "Between the two ends of its descents, Ge2–F6 forms, Ge2–H5 breaks and H20 moves from O7 to H5.", "unstable_mode_per_cm": "510i", "that_mode_mostly_changes": ["O7–H20", "H5–H20"], "free_energy_at_25_C_kJ_per_mol": {"ωB97M-V": 178.2, "PBE0-D3(BJ)": 169.3, "r²SCAN-D4": 157.9, "LC-ωPBE-D3(BJ)": 183.6, "ωB97M-V in C-PCM": 177.0}, "energy_without_thermal_terms_by_ωB97M-V_kJ_per_mol": 124.3, "centre": "Ge2", "centre's_charge": 0.41, "centre's_neighbours": [{"atoms": "Ge2–H5", "group": "H₂, which leaves", "length_ang": 2.111, "bond_order": 0.2, "charge": -0.25}, {"atoms": "Ge2–Ge1", "group": "GeH₃", "length_ang": 2.441, "bond_order": 0.96, "charge": 0.28, "angle_from_the_leaving_atom": 78}, {"atoms": "Ge2–Ge3", "group": "GeH₃", "length_ang": 2.442, "bond_order": 0.96, "charge": 0.28, "angle_from_the_leaving_atom": 86}, {"atoms": "Ge2–Ge4", "group": "GeH₃", "length_ang": 2.441, "bond_order": 0.96, "charge": 0.28, "angle_from_the_leaving_atom": 83}, {"atoms": "Ge2–F6", "group": "F", "length_ang": 1.914, "bond_order": 0.44, "charge": -0.67, "hydrogen_bonds_accepted": 0, "angle_from_the_leaving_atom": 177}], "other_changing_bonds": [{"atoms": "H5–H20", "length_ang": 0.932, "bond_order": 0.57}, {"atoms": "O7–H20", "length_ang": 1.369, "bond_order": 0.31}]}, {"point": "the products' complex", "molecules": "Ge₄H₁₀OF⁻ + H₂ + 2 H₂O", "free_energy_at_25_C_kJ_per_mol": {"ωB97M-V": 68.4, "PBE0-D3(BJ)": 82.3, "r²SCAN-D4": 66.7, "LC-ωPBE-D3(BJ)": 78.5, "ωB97M-V in C-PCM": 62.4}, "energy_without_thermal_terms_by_ωB97M-V_kJ_per_mol": 26.8, "centre": "Ge2", "centre's_charge": 0.5, "centre's_neighbours": [{"atoms": "Ge2–H5", "group": "H₂, which leaves", "length_ang": 4.61, "bond_order": 0, "charge": 0.01}, {"atoms": "Ge2–Ge1", "group": "GeH₃", "length_ang": 2.436, "bond_order": 0.96, "charge": 0.26}, {"atoms": "Ge2–Ge3", "group": "GeH₃", "length_ang": 2.434, "bond_order": 0.96, "charge": 0.26}, {"atoms": "Ge2–Ge4", "group": "GeH₃", "length_ang": 2.437, "bond_order": 0.96, "charge": 0.26}, {"atoms": "Ge2–F6", "group": "F", "length_ang": 2.093, "bond_order": 0.29, "charge": -0.75, "hydrogen_bonds_accepted": 0}, {"atoms": "Ge2–O9", "group": "OH", "length_ang": 2.035, "bond_order": 0.46, "charge": -0.86, "hydrogen_bonds_accepted": 2}]}], "barrier": {"at_25_C_kJ_per_mol": {"ωB97M-V": 178.2, "PBE0-D3(BJ)": 169.3, "r²SCAN-D4": 157.9, "LC-ωPBE-D3(BJ)": 183.6, "ωB97M-V in C-PCM": 177.0}, "range_over_the_methods_kJ_per_mol": 25.7, "that_range_as_percent_of_ωB97M-V's_barrier": 14, "by_ωB97M-V_it_runs": "from the separate reactants to saddle 1", "its_parts_by_ωB97M-V_kJ_per_mol": {"energy_in_a_vacuum": 65.1, "the_continuum": 59.2, "zero_point_energy": -3.3, "thermal_enthalpy": -0.7, "minus_T_times_entropy": 57.9}, "the_same_rise_by_the_structures'_B3LYP-D4_kJ_per_mol": 172.3}, "rates": [{"celsius": 25, "barrier_by_ωB97M-V_kJ_per_mol": 178.2, "log10_of_the_rate_per_second_with_1_mol_per_L_of_etchant": {"ωB97M-V": -18.4, "PBE0-D3(BJ)": -16.9, "r²SCAN-D4": -14.9, "LC-ωPBE-D3(BJ)": -19.4, "ωB97M-V in C-PCM": -18.2}, "log10_of_the_dilute_rate_constant_from_the_separate_reactants_by_ωB97M-V_L_per_mol_s": -18.4}, {"celsius": 80, "barrier_by_ωB97M-V_kJ_per_mol": 188.6, "log10_of_the_rate_per_second_with_1_mol_per_L_of_etchant": {"ωB97M-V": -15.0, "PBE0-D3(BJ)": -13.7, "r²SCAN-D4": -12.0, "LC-ωPBE-D3(BJ)": -15.8, "ωB97M-V in C-PCM": -14.8}}], "net_reaction": {"about": "That bond's reaction with the neutral reagent, between separate molecules in the continuum with no explicit water, each at 1 mol/L but for water, which is pure. Against eight measured equilibria, ωB97M-V's net reactions are 28 kJ/mol (109%) too favourable for the four in which HF replaces a borate's OH, and 6 (47%) off on average for the rest. Against the NBS tables (Wagman et al., J. Phys. Chem. Ref. Data 11, Suppl. 2, 1982), ωB97M-V in SMD hydrates a lone HF 14 kJ/mol (43%) too weakly, and a water 4 kJ/mol (16%) too strongly, which by itself makes the side with HF too high.", "smiles": "F + [GeH3][GeH]([GeH3])[GeH3] >> [F][Ge]([GeH3])([GeH3])[GeH3] + [H][H]", "free_energy_at_25_C_kJ_per_mol": {"ωB97M-V": -24.2, "PBE0-D3(BJ)": -15.7, "r²SCAN-D4": -29.7, "LC-ωPBE-D3(BJ)": -18.0, "CCSD(T)": -15.6, "ωB97M-V in C-PCM": -21.1}, "energy_without_thermal_terms_by_ωB97M-V_kJ_per_mol": -18.2}, "other_saddles_or_held_points": {"about": "These are the structures' own B3LYP-D4 energies, with no thermal terms, above the reactants' complex. None is on the paths above.", "list": [{"between": ["the reactants' complex", "an intermediate with the bond broken and a new group on the centre"], "is_a_saddle": false, "energy_kJ_per_mol": 156.5, "changing_bonds_ang": ["Ge–H 3.51"]}, {"between": ["the products' complex", "an intermediate with the bond broken and a new group on the centre"], "is_a_saddle": true, "energy_kJ_per_mol": 157.3, "changing_bonds_ang": ["Ge–O 2.49", "H–H 1.13", "O–H 1.14"]}]}, "starts_in_the_search": 9664, "series": ["Ge–H, with H or GeH₃ on the centre, in which what changes is the number of GeH₃ groups on the centre", "Ge–H, with OH or GeH₃ on the centre, in which what changes is the number of GeH₃ groups on the centre", "Ge–H, with F or GeH₃ on the centre, in which what changes is the number of GeH₃ groups on the centre", "Ge–H, with SiH₃ or GeH₃ on the centre, in which what changes is the number of GeH₃ groups on the centre", "M–H with three M′H₃ groups, in which what changes is the elements M and M′", "Ge(GeH₃)₃–H with each etchant"], "structures_ang": {"the separate cluster": ["Ge -1.952 -0.707 1.010", "Ge -0.328 0.468 -0.377", "Ge 1.312 1.591 1.034", "Ge 0.790 -1.099 -1.873", "H -2.678 0.264 1.966", "H -1.239 -1.776 1.866", "H -3.017 -1.417 0.147", "H -1.069 1.530 -1.226", "H 0.633 2.601 1.985", "H 2.067 0.556 1.895", "H 2.350 2.356 0.183", "H 1.827 -0.380 -2.762", "H 1.528 -2.177 -1.052", "H -0.224 -1.810 -2.795"], "the reactants' complex": ["Ge -1.289 0.184 -2.023", "Ge 0.807 -0.211 -0.845", "Ge 2.518 -0.893 -2.443", "Ge 1.555 1.795 0.320", "H 0.616 -1.357 0.178", "F -1.960 -0.602 2.549", "O -2.405 1.835 1.795", "O 0.560 -0.605 3.172", "O -2.271 -2.339 0.652", "H -2.392 0.704 -1.080", "H -1.793 -1.112 -2.694", "H -1.064 1.237 -3.129", "H 2.099 -2.172 -3.199", "H 3.864 -1.172 -1.740", "H 2.747 0.223 -3.484", "H 1.923 2.884 -0.710", "H 2.805 1.504 1.177", "H 0.467 2.374 1.249", "H -1.568 2.125 1.403", "H -2.232 0.893 2.079", "H -0.407 -0.608 2.926", "H 1.022 -0.736 2.331", "H -2.149 -1.665 1.380", "H -1.453 -2.285 0.137"], "saddle 1": ["Ge 0.422 0.487 -3.299", "Ge -0.826 0.716 -1.213", "Ge -2.355 -1.082 -0.586", "Ge 0.122 2.139 0.529", "H 0.723 -0.600 -0.642", "F -2.182 1.921 -1.822", "O 1.158 -1.446 1.452", "O 3.114 0.184 2.220", "O -0.928 -1.344 3.086", "H 1.879 0.955 -3.101", "H 0.445 -0.988 -3.751", "H -0.216 1.333 -4.424", "H -2.999 -0.785 0.787", "H -1.647 -2.447 -0.508", "H -3.492 -1.172 -1.628", "H -0.525 3.541 0.485", "H -0.118 1.534 1.926", "H 1.643 2.297 0.320", "H 1.458 -2.349 1.272", "H 0.884 -0.947 0.207", "H 2.389 -0.448 1.932", "H 2.889 1.019 1.783", "H -0.153 -1.400 2.448", "H -1.687 -1.117 2.529"], "the products' complex": ["Ge -0.625 -2.342 0.937", "Ge 0.224 -0.583 -0.519", "Ge 1.867 1.013 0.304", "Ge -0.170 -0.758 -2.918", "H 1.042 0.185 3.953", "F 1.867 -1.837 -0.848", "O -1.516 1.170 2.446", "O -0.695 2.819 -1.763", "O -1.304 0.720 -0.192", "H 0.290 -2.530 2.169", "H -0.660 -3.695 0.188", "H -2.054 -2.056 1.454", "H 2.839 0.332 1.293", "H 2.718 1.549 -0.872", "H 1.242 2.231 1.019", "H -1.561 -0.218 -3.330", "H -0.076 -2.225 -3.395", "H 0.889 0.048 -3.707", "H -0.727 0.757 2.826", "H -1.436 1.003 1.465", "H -0.944 2.047 -1.182", "H -0.009 2.466 -2.348", "H 0.937 -0.430 3.516", "H -2.138 0.332 -0.496"]}, "run_times": ["search by a learned potential (OrbMol-v2) plus a model of solvation (24 atoms): 696 s on 32 vCPUs (AMD EPYC).", "convergence of saddles, with the descents to their ends, by B3LYP-D4 in C-PCM water, in PySCF, 3 runs (24 atoms): 996 to 1,266 s each on 8 vCPUs (AMD EPYC, Intel Xeon).", "relaxation of the lowest candidates by B3LYP-D4 in C-PCM water, in PySCF, 4 runs (14 to 24 atoms): 34 to 644 s each on 8 vCPUs (AMD EPYC, Intel Xeon).", "vibrations by B3LYP-D4 in C-PCM water, in PySCF, 5 runs (14 to 24 atoms): 192 to 967 s each on 16 vCPUs (AMD EPYC, Intel Xeon).", "search by a learned potential (OrbMol-v2) plus a model of solvation, 3 runs (10 to 14 atoms): 23 to 170 s each on 16 vCPUs (AMD EPYC, Intel Xeon).", "relaxation of the lowest candidates by B3LYP-D4 in C-PCM water, in PySCF, 3 runs (2 to 10 atoms): 12 to 149 s each on 4 vCPUs (AMD EPYC, Intel Xeon).", "vibrations by B3LYP-D4 in C-PCM water, in PySCF, 3 runs (2 to 10 atoms): 4 to 75 s each on 4 vCPUs (AMD EPYC, Intel Xeon).", "search by a learned potential (OrbMol-v2) plus a model of solvation, 2 runs (2 atoms): 11 to 13 s each on 4 vCPUs (AMD EPYC).", "def2-TZVPD single points in PySCF, in four functionals in SMD water, and in ωB97M-V also in C-PCM and a vacuum, 8 runs (2 to 24 atoms): 5 to 1,048 s each on 4 vCPUs (AMD EPYC, Intel Xeon)."]}